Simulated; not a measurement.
{"formula": "Mg3HgS4", "space_group": "Pmn2_1", "property": "Seebeck coefficient against doping and temperature", "of": {"carriers": "electrons"}, "method": {"name": "Boltzmann equation at a constant relaxation time, on HSE06's bands with spin–orbit coupling, as our own script fitted them to its levels and r²SCAN's", "program": "The DFT code and BoltzTraP2 26.3.1", "known_error": "In our only tests with gaps over 1 eV in r²SCAN, on three oxides and TiCoSb, whose gaps reach 2.2 eV, it fell short of all 14 measured coefficients, typically by a third. Our checks add no k-points between the lines that a note describes, so a value can occasionally be off by several times what they show, above all where many bands cross near an edge, as in a supercell."}, "notes": ["Each mass is that of one parabolic band with as many electrons and the same conductivity or Seebeck coefficient.", "The values without an axis are for grains of all orientations side by side.", "While one sign of carrier conducts, the coefficient depends on how the relaxation time changes with energy, and not on its length. The second set of values has scattering in proportion to the density of states, which in doped crystals missed measurements by more, nearly always falling short, and sometimes had the wrong sign.", "The highest power factor is sought among the dopings of 10¹⁷ to 10²¹ per cm³ that give the coefficient the carriers' own sign, and leave the Fermi level within 0.5 eV of the gap.", "Doping only moves the Fermi level in the static crystal's bands, which is crude at 10²¹ per cm³. Phonon drag and polarons are left out, and whether the crystal can be so doped or so heated isn't calculated.", "The remaining notes are on the crystal's structure and ground state.", "The gap in r²SCAN is typically 20 to 30% too narrow, by our tests."], "values": {"net_doping_per_cm3": [1e+18, 1e+19, 1e+20, 1e+21], "seebeck_coefficient_microvolt_per_K": {"300 K": [-330, -149, -41, null], "600 K": [-421, -230, -81, null], "900 K": [-477, -282, -115, null]}, "seebeck_coefficient_with_scattering_by_density_of_states_microvolt_per_K": {"300 K": [-282, null, -19, null], "600 K": [-369, -180, -41, null], "900 K": [-420, -226, -64, null]}, "seebeck_coefficient_by_axis_microvolt_per_K": {"a": {"300 K": [null, -150, -43, null], "600 K": [-423, -232, -83, null], "900 K": [-480, -286, -120, null]}, "b": {"300 K": [-329, -148, -40, null], "600 K": [-419, -227, -77, null], "900 K": [-472, -277, -108, null]}, "c": {"300 K": [-330, -149, -42, null], "600 K": [-421, -230, -81, null], "900 K": [-477, -282, -115, null]}}, "conductivity_over_relaxation_time_1e18_per_ohm_m_s": {"300 K": [0.098, 0.95, 8.1, null], "600 K": [0.092, 0.9, 7.9, null], "900 K": [0.086, 0.85, 7.5, null]}, "conductivity_over_relaxation_time_by_axis_1e18_per_ohm_m_s": {"a": {"300 K": [null, 1.1, 9.3, null], "600 K": [0.1, 1.0, 9.1, null], "900 K": [0.097, 0.96, 8.7, null]}, "b": {"300 K": [0.085, 0.82, 6.7, null], "600 K": [0.078, 0.77, 6.5, null], "900 K": [0.072, 0.71, 6.1, null]}, "c": {"300 K": [0.1, 0.97, 8.3, null], "600 K": [0.094, 0.92, 8.0, null], "900 K": [0.088, 0.86, 7.7, null]}}, "fermi_level_above_the_conduction_band_bottom_eV": {"300 K": [-0.03, 0.05, 0.25, null], "600 K": [-0.12, 0.01, 0.24, null], "900 K": [-0.24, -0.05, 0.22, null]}, "conductivity_mass_in_electron_masses": {"300 K": [0.29, 0.3, 0.35, null], "600 K": [0.31, 0.31, 0.36, null], "900 K": [0.33, 0.33, 0.38, null]}, "seebeck_mass_in_electron_masses": {"300 K": [0.28, 0.28, 0.3, null], "600 K": [0.29, 0.29, 0.3, null], "900 K": [0.29, 0.29, 0.31, null]}, "highest_power_factor_over_relaxation_time_1e10_W_per_m_K2_s": {"300 K": 2.1, "600 K": 5.8, "900 K": 10}, "doping_at_that_power_factor_per_cm3": {"300 K": 1e+19, "600 K": 4e+19, "900 K": 7e+19}, "seebeck_coefficient_at_that_power_factor_microvolt_per_K": {"300 K": -132, "600 K": -135, "900 K": -141}, "gap_of_these_bands_eV": 3.21}, "structure": {"cell": {"a": 8.114, "b": 7.025, "c": 6.585}, "sites": [["Mg", "2a", 0, 0.1684, 0], ["Mg", "4b", 0.2501, 0.6662, 0.0005], ["Hg", "2a", 0, 0.8333, 0.4975], ["S", "2a", 0, 0.1791, 0.6277], ["S", "2a", 0, 0.8351, 0.1064], ["S", "4b", 0.2413, 0.3389, 0.1282]], "relaxed_in": "r²SCAN", "starting_structure": "a calculated one from the Alexandria database"}, "ground_state": {"method": "r²SCAN", "program": "dft", "energy_above_hull_meV_per_atom": 29, "magnetic_order": "none"}, "notes_on_the_results": {"notes": ["The bands are r²SCAN's, corrected by a fit to HSE06's own levels at 36 k-points. Near the edges the fit misses a point that is left out of it by about 3 meV, on average.", "The bands have a gap of 3.21 eV, against a gap of 2.66 eV in r²SCAN with spin–orbit coupling.", "Within 0.3 eV of their bottom, the conduction bands have minima at Γ (one valley).", "The sums count the calculated bands' states within 1.2 eV of the band edges, with BoltzTraP2's limit on the Fermi function's argument (fd._FD_XMAX) set to 60. For the second set, our script finds the mean squared velocity at each energy in bins of 0.005 meV, on up to eight randomly shifted k-meshes.", "BoltzTraP2 interpolated the bands from 344 k-points that symmetry leaves distinct, and misses further points near the edges by about 1 meV. The crystal's lattice planes lie up to 8.1 Å apart, so each k-point near a band edge was put on a line of 12 across the zone, at right angles to those planes. As a check, the sums were repeated with lines of half as many, and with a Fourier series that is smoother from one line to the next, each time with other random shifts. That changes the given tables of Seebeck coefficients and conductivities by 5% or less, with a coefficient's size taken as at least 86 μV/K and at most 500. Any that it changes by over 5%, or doesn't give, is null, as is an axis's coefficient wherever its conductivity is. So is any mass or power factor that rests on one, or itself changes by over 10%, or whose best doping isn't settled.", "A Seebeck coefficient is also null where the Fermi level would lie over 0.5 eV beyond the gap, which wasn't calculated."]}, "run_times": {"this_property": ["r²SCAN+SOC single point with band energies, 7 runs (16 atoms, 36 k-points): from 22 s (bands at 6 k-points) to 2.2 min (bands at 83 k-points) on 16 vCPUs, summing to 9.1 min.", "Gaussian-process model of a hybrid's correction to the bands, 3 runs: 1 to 2 s each on 4 vCPUs (Intel Xeon), summing to 4 s.", "HSE06+SOC single point with band energies, 2 runs (16 atoms, 12 k-points, light settings): 3.5 min (bands at 12 k-points) and 5.1 min (bands at 18 k-points) on 32 vCPUs (AMD EPYC).", "BoltzTraP2, band interpolation and Boltzmann transport, 3 runs (16 atoms, 28 bands): from 18 s (344 irreducible k-points) to 28 s (225 irreducible k-points) on 4 vCPUs (AMD EPYC), summing to 74 s.", "BoltzTraP2, band interpolation and search for valleys (16 atoms, 28 bands, 102 irreducible k-points): 4 s on 4 vCPUs (AMD EPYC).", "Together these used 7.1 vCPU-hours."]}}